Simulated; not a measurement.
{"formula": "Cd12Ge17B8O58", "space_group": "P-4", "property": "relaxed structure and ground state", "method": {"name": "PBEsol", "program": "VASP 6.6.1", "in_general": "The crystal is relaxed with density functional theory in VASP, a plane-wave PAW code, using PBEsol, a GGA functional, with spin. DFT starts from a learned potential's guess (PET-MAD or PET-OMat) where that lies near the starting structure, and from the starting structure too where the guess goes far. A few collinear magnetic orders are tried wherever a moment survives, and the relaxation keeps the starting symmetry unless such an order lowers it. All this is at 0 K, for perfectly ordered crystals, without zero-point energy, spin–orbit coupling, a Hubbard U or long-range dispersion forces. VASP gives the energies, forces and stresses, and our own optimiser moves the atoms and the cell, with the stress corrected for the finite cutoff."}, "values": {"volume_Å3_per_atom": 11.09, "density_g_per_cm3": 5.67, "formation_energy_eV_per_atom": -1.77, "band_gap_eV": 2.03, "least_direct_gap_eV": 2.22, "magnetic_order": "none"}, "structure": {"cell": {"a": 14.947, "c": 4.716}, "sites": [["Cd", "4h", 0.0111, 0.3231, 0.4867], ["Cd", "4h", 0.1066, 0.8533, 0.4891], ["Cd", "4h", 0.2449, 0.6395, 0.4988], ["Ge", "1a", 0, 0, 0], ["Ge", "4h", 0.1042, 0.514, 1.0006], ["Ge", "4h", 0.192, 0.2846, 0], ["Ge", "4h", 0.2168, 0.4235, 0.4978], ["Ge", "4h", 0.3553, 0.463, 0.9912], ["B", "4h", 0.028, 0.1847, 0.9605], ["B", "4h", 0.1184, 0.7083, 0.9742], ["O", "2g", 0, 0.5, 0.1815], ["O", "4h", 0.0234, 0.0952, 0.7972], ["O", "4h", 0.0351, 0.1782, 0.257], ["O", "4h", 0.0509, 0.7678, 0.8482], ["O", "4h", 0.1008, 0.6189, 0.8299], ["O", "4h", 0.1068, 0.2285, 0.8127], ["O", "4h", 0.1126, 0.4321, 0.7319], ["O", "4h", 0.1211, 0.7073, 0.2749], ["O", "4h", 0.1415, 0.3504, 0.2666], ["O", "4h", 0.1868, 0.5214, 0.2678], ["O", "4h", 0.2055, 0.7376, 0.836], ["O", "4h", 0.2585, 0.3295, 0.7262], ["O", "4h", 0.2811, 0.5049, 0.7265], ["O", "4h", 0.3122, 0.3929, 0.2591], ["O", "4h", 0.3995, 0.5581, 0.1684]], "relaxed_in": "PBEsol", "starting_structure": "a measured one from the Crystallography Open Database", "before_relaxation": {"space_group": "P-4", "cell": {"a": 14.928, "c": 4.697}, "sites": [["Cd", "4h", 0.0108, 0.3253, 0.4838], ["Cd", "4h", 0.1064, 0.8537, 0.4898], ["Cd", "4h", 0.2461, 0.6383, 0.4972], ["Ge", "1a", 0, 0, 0], ["Ge", "4h", 0.1045, 0.5136, 0.9999], ["Ge", "4h", 0.192, 0.2827, 0.0009], ["Ge", "4h", 0.2168, 0.4223, 0.4981], ["Ge", "4h", 0.3553, 0.4624, 0.9927], ["B", "4h", 0.0276, 0.1849, 0.9626], ["B", "4h", 0.118, 0.7074, 0.9736], ["O", "2g", 0, 0.5, 0.1767], ["O", "4h", 0.0213, 0.0948, 0.7983], ["O", "4h", 0.0342, 0.1784, 0.2575], ["O", "4h", 0.0495, 0.7655, 0.8474], ["O", "4h", 0.1024, 0.6172, 0.8295], ["O", "4h", 0.1074, 0.2267, 0.8151], ["O", "4h", 0.1132, 0.4326, 0.7297], ["O", "4h", 0.1213, 0.706, 0.2741], ["O", "4h", 0.1432, 0.3491, 0.2665], ["O", "4h", 0.1862, 0.5193, 0.2697], ["O", "4h", 0.2052, 0.7373, 0.8346], ["O", "4h", 0.257, 0.3288, 0.7271], ["O", "4h", 0.2814, 0.5031, 0.7265], ["O", "4h", 0.3128, 0.394, 0.2634], ["O", "4h", 0.3988, 0.5584, 0.1622]]}}, "measured": ["The calculation began from the structure of COD 4326212 (Xu et al., Inorganic Chemistry, 2011, doi:10.1021/ic2008254)."], "notes_on_the_results": {"notes": ["Relaxed Cd₁₂Ge₁₇B₈O₅₈: space group P-4, 95 atoms in the primitive cell, 11.09 Å³ per atom, 5.67 g/cm³", "Neighbours: Cd1 and Cd3 have 7 O at 2.24 to 2.68 Å [1 more O at 3.01 to 3.04 Å]. Cd2 has 8 O at 2.28 to 2.80 Å. Ge1, Ge2, Ge3 and Ge5 have 4 O at 1.75 to 1.79 Å [GeO₄ tetrahedron, angles 103 to 123°]. Ge4 has 6 O at 1.87 to 1.91 Å [GeO₆ octahedron, angles 84 to 96°]. B1 and B2 have 4 O at 1.41 to 1.54 Å. O1 and O15 have 2 Ge at 1.77 to 1.79 Å (123 to 126° apart). O2, O5 and O6 have 1 B at 1.52 to 1.54 Å, 1 Ge at 1.75 to 1.76 Å (B–O–Ge 116 to 125°) and 2 Cd at 2.29 to 2.68 Å. O3 and O8 have 1 B at 1.41 to 1.42 Å and 3 Cd at 2.26 to 2.45 Å. O4 has 2 B at 1.47 Å (134° apart) and 2 Cd at 2.28 and 2.37 Å. O7, O9, O10, O12 and O13 have 2 Ge at 1.76 to 1.91 Å (118 to 122° apart) and 1 Cd at 2.25 to 2.51 Å. O11 has 1 B at 1.52 Å, 1 Ge at 1.76 Å (B–O–Ge 124°) and 2 Cd at 2.24 and 2.80 Å. O14 has 2 Ge at 1.76 and 1.87 Å (124° apart) and 1 Cd at 2.59 Å. The shortest Cd–B distance is 3.00 Å, Ge–Ge 3.14 Å, Cd–Cd 3.17 Å and Cd–Ge 3.26 Å.", "Formation energy: −1.770 eV per atom, from hcp Cd (space group P6_3/mmc), Ge (space group Fd-3m), α-rhombohedral B (space group R-3m) and O₂ molecules.", "Magnetism: no moments survive from a start with parallel spins.", "Band gap (PBEsol): 2.03 eV, indirect, from R to Γ. The least direct gap is 2.22 eV, at Γ."]}, "run_times": {"this_calculation": ["The learned potential PET-MAD, first guess at the structure, which DFT may not use (95 atoms): 30 s on 4 vCPUs (Intel Xeon).", "VASP, PBEsol single point, 2 runs (95 atoms): 14 min (4 k-points, spin-polarised, light settings) and 31 min (20 k-points) on 32 vCPUs.", "The learned potential PET-OMat, finite-difference Hessian to precondition DFT's relaxation (95 atoms): 33 s on 4 vCPUs (Intel Xeon).", "VASP, PBEsol relaxation (95 atoms, 4 k-points, 4 steps): 41 min on 32 vCPUs (AMD EPYC).", "VASP, PBEsol single point with band energies (95 atoms, 12 k-points, bands at 140 k-points): 3.6 h on 32 vCPUs (AMD EPYC).", "Together these used 160 vCPU-hours."]}}